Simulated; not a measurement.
{"formula": "SrGe2P2", "space_group": "P4_2mc", "property": "point defect", "of": {"defect": "N on P's site"}, "method": {"name": "r²SCAN supercell at one k-point, searched from several starting structures in PBEsol, corrected for its size, and set against HSE06's band edges", "program": "VASP 6.6.1, with our DFT code for the band edges and the permittivity, and pydefect 0.10.1 for the correction"}, "notes": ["Charges from +2 to −2 were calculated, in a supercell of 60 atoms whose images lie 10.7 Å apart. There, at one mean-value k-point, away from Γ, VASP relaxed 18 defect structures with PBEsol, and then, with r²SCAN, the best at each charge that the defect held. A relaxation stops, often at its first step in the second functional, once it is predicted to gain under 4 meV more in the first or 8 meV in the second, and that gain is counted. One that runs out of steps may have up to 50 meV left. The size correction (after Kumagai and Oba) uses a static permittivity of 17 to 21 by axis.", "N₂ is taken as no richer than at 1000 K and 1 bar, and all else is at 0 K.", "An electron that might trap itself beside it wasn't sought. Only the nearest neighbours are listed, so longer bonds may be left out."], "caution": "Some of these results are doubtful; see the notes after them.", "structure": {"cell": {"a": 7.532, "c": 8.321}, "sites": [["Sr", "2a", 0, 0, 0], ["Sr", "2c", 0, 0.5, 0.0297], ["Ge", "4e", 0.1655, 0.5, 0.6195], ["Ge", "4e", 0.3301, 0.5, 0.3674], ["P", "8f", 0.2302, 0.2433, 0.7603]], "relaxed_in": "r²SCAN", "starting_structure": "a guess, made by putting other elements into another crystal's structure, and relaxing or resizing it with learned potentials"}, "values": {"host_band_gap_eV": 1.12, "stable_charges": [0], "transition_levels": [], "formation_energy_with_fermi_level_at_valence_band_top_eV": {"0": 1.8}, "formation_energy_with_fermi_level_in_mid_gap_eV": 1.8, "growth_for_these_energies": {"favours_the_defect": "most", "chemical_potentials_from_elements_at_0_K_eV": {"N": -1.11, "P": -0.17}, "in_equilibrium_with": ["the phases into which the crystal would decompose, in its place", "elemental Ge", "solid SrP₃ from the Materials Project", "solid Sr₃Ge₂P₄ from the Materials Project", "solid SrP₂N₄ from the Materials Project"]}}, "ground_state": {"method": "r²SCAN", "program": "our DFT code", "energy_above_hull_meV_per_atom": 21, "magnetic_order": "none"}, "notes_on_the_results": {"notes": ["Aligned by the mean electrostatic potential, HSE06's valence-band top lies 0.23 eV below r²SCAN's, and its conduction-band bottom 0.14 eV above r²SCAN's, whose gap is 0.75 eV with the supercell's settings. Unless it is said below, a deep level stays put while those edges move, so its depth changes by that edge's shift.", "The defect is neutral at every Fermi level, with no level in the gap.", "At a charge of 0, it has 2 Ge at 1.90 Å, where P had 2 Ge at 2.31 Å, and lies 0.6 Å off the site.", "These energies put the crystal 21 meV per atom above its competing phases of other formulas, which is within the functional's error, so it is taken as level with them, which narrows the chemical potentials' range or fixes them.", "With the Fermi level at the valence-band top, the formation energy is 3.46 eV at a charge of +2 and 3.54 eV at +1. By these runs those charges are never stable, and in a larger cell the defect may not keep them.", "The remaining notes are on the crystal's structure and ground state.", "At its size, the gap in r²SCAN is typically 20 to 40% too narrow, by our tests, and can be under half the real one."], "on_the_method": {"known_error": "This sort of defect wasn't checked systematically, but donors' levels deeper than 0.1 eV were 0.4 eV from measured ones on average, and anion vacancies' 0.6 eV; formation energies were 0.5 eV off for Schottky and Frenkel pairs, nearly all in halides, and a like calculation of neutral oxygen vacancies was 0.8 eV off."}}, "run_times": {"this_property": ["Our DFT code, r²SCAN single point (20 atoms, 3×3×3 k-mesh): 15 s on 4 vCPUs (AMD EPYC).", "Our DFT code, HSE06 single point with band energies (20 atoms, 32 k-points, bands at 2 k-points): 2.7 min on 16 vCPUs (AMD EPYC).", "Our DFT code, r²SCAN single point with band energies (20 atoms, 54 k-points, bands at 4 k-points): 21 s on 4 vCPUs (AMD EPYC).", "Our DFT code, r²SCAN DFPT Γ-point phonons, permittivity and Born charges with their ground state (20 atoms, 48 k-points, 6×6×6 k-mesh for the density and further k-points of its own for the field's response): 3.0 min on 16 vCPUs (Intel Xeon).", "pydefect, finite-size charge corrections, 16 runs: 2 to 3 s each on 4 vCPUs, summing to 46 s.", "Its runs, timed or not, include those on the perfect crystal, and any on an element, but not those behind its hull of competing phases."]}}